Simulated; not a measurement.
{"formula": "AgAlSe2", "space_group": "P3m1", "property": "refractive index and optical absorption", "method": {"name": "r²SCAN by independent particles, moved to HSE06's gap, without excitons, local fields, phonons or spin–orbit coupling", "program": "dft", "known_error": "In our tests on 54 crystals with direct gaps over 1.2 eV, it missed the refractive index measured below the gap by 3% on average, while Abbe numbers were about a quarter too high, and absorption near the edge was often only half the measured."}, "notes": ["The onsets share the error of HSE06's gap. In our tests on 80 compounds of Cu or Ag, HSE06 missed the measured gap by 0.35 eV on average, and was usually too narrow.", "The remaining notes are on the crystal's structure and ground state.", "r²SCAN puts Cu's and Ag's filled d levels too high, so such a compound's gap is typically 0.6 to 1.1 eV too narrow, and can close."], "caution": "Some of these results are doubtful; see the notes after them.", "structure": {"cell": {"a": 3.724, "c": 7.131}, "sites": [["Ag", "1a", 0, 0, 0], ["Al", "1b", "1/3", "2/3", 0.4596], ["Se", "1a", 0, 0, 0.6438], ["Se", "1c", "2/3", "1/3", 0.2499]], "relaxed_in": "r²SCAN", "starting_structure": "a calculated one from the Alexandria database"}, "values": {"refractive_index_at_long_wavelengths": 2.81, "electronic_permittivity": 7.92, "refractive_index_at_589_nm": 3.16, "refractive_index_at_589_nm_by_polarisation": {"across c": 3.13, "along c": 3.22}, "birefringence_at_long_wavelengths": 0.136, "birefringence_at_589_nm": 0.091, "abbe_number": null, "onset_of_direct_absorption_at_1_per_μm_eV": 2.04, "onset_above_band_gap_eV": 0.19, "onset_of_direct_absorption_at_10_per_μm_eV": 2.9, "direct_absorption_at_589_nm_per_μm": 1.4, "efficiency_of_an_ideal_solar_cell_0.5_μm_thick_by_direct_absorption_percent": 18.7}, "measured": ["Measured on AgAlSe2 (chalcopyrite, I-42d): refractive index 2.47."], "ground_state": {"method": "r²SCAN", "program": "dft", "energy_above_hull_meV_per_atom": 96, "magnetic_order": "none"}, "notes_on_the_results": {"notes": ["Every transition is moved up by 0.39 eV, which makes the least direct gap 1.98 eV, as in HSE06. The band gap in HSE06 is 1.85 eV, and without phonons nothing is absorbed between the two.", "The transition across r²SCAN's least direct gap, at Γ, is allowed: its Kane energy 2|p|²/m is 6.04 eV, as a mean over polarisations (9.1 across c and 0.00 along c). That is summed over the 2 transitions within about 0.03 eV of the lowest.", "Some polarisation reaches 1 per μm at 2.01 eV, and at 2.56 eV all of them do, a spread of 0.54 eV. By axis, it is first reached at 2.01 eV across c and 2.56 eV along c.", "Up to 9 eV, the mean ε₂, smoothed by 0.1 eV, has peaks of 8.2 at 4.0 eV, 13 at 5.0 eV and 11 at 6.0 eV.", "Light of 589 nm lies above the direct gap, so the index there is the real part of a complex one, which we haven't tested and which can change fast with the wavelength. The mean index rises by 0.2865 from 656 to 486 nm, for an Abbe number of 7.6, which doesn't count, since the crystal absorbs at or near those wavelengths.", "Sunlight (AM1.5G) offers 18.2 mA/cm² above the band gap of 1.85 eV, of which a film 500 nm thick on a mirror, with no reflection at its front, absorbs 13.1 by direct transitions. With only the radiative loss of a perfect absorber with that gap, a film's efficiency would be 18.7%.", "The remaining notes are on the crystal's structure and ground state.", "The crystal lies 96 meV per atom above another structure of this formula, a measured one (COD 1509160) in space group I-42d."]}, "run_times": {"this_property": ["HSE06 single point with band energies (4 atoms, 196 k-points, bands at 6 k-points): 21 s on 16 vCPUs (AMD EPYC).", "r²SCAN single point with independent-particle optics (4 atoms, 243 k-points, 44 bands, k·p interpolation between the k-points): 17 s on 4 vCPUs (AMD EPYC).", "r²SCAN single point with independent-particle optics (4 atoms, 243 k-points, 1 k-point for the optics, 8 empty bands): 9 s on 4 vCPUs (AMD EPYC).", "Together these used 7.3 vCPU-minutes."]}}